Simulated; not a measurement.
{"formula": "Ca3La2Ir3O14", "space_group": "C2/m", "property": "electric field gradients and quadrupole couplings", "method": {"name": "r²SCAN", "program": "dft", "known_error": "These runs use the DFT code's usual PAW data, as the ground state did."}, "notes": ["The gradients are for atoms at rest. Vzz is the tensor's principal value of largest size. A coupling is the size of eQVzz/h, for the isotope's tabulated quadrupole moment Q (Stone, IAEA, INDC(NDS)-0833, 2021). A site's number counts its element's sites in the structure's order.", "Spin–orbit coupling is left out, which can move the gradients at and beside Ir. In our tests it moved some heavy elements' by next to nothing, and Bi's in Bi₂Se₃ by over half.", "The gradients are those of the magnetic state, whose order, uneven filling of the orbitals or slight distortion can give a site a gradient or an asymmetry that the structure's symmetry forbids. Where it makes a site's atoms differ, the largest is given. An NQR line leaves out the hyperfine field of that order, which would split it.", "The gradient at Ir depends on how its open d shell is filled, which spin–orbit coupling, left out here, can change. In our tests on four salts of Fe with nearly degenerate d orbitals, the splittings were mostly 1.6 to 3 times too large.", "The remaining notes are on the crystal's structure and ground state.", "Without a U, r²SCAN can turn an insulating oxide or halide with moments into a metal.", "The magnetic orders were compared without spin–orbit coupling, which is strong on Ir, and can change which is lowest.", "r²SCAN can give a metal moments that are too large, or that the real one lacks, and can choose the wrong order."], "caution": "Some of these results are doubtful; see the notes after them.", "structure": {"cell": {"a": 12.807, "b": 7.485, "c": 7.398, "beta": 124.96}, "sites": [["Ca", "2a", 0, 0, 0], ["Ca", "2b", 0, 0.5, 0], ["Ca", "2c", 0, 0, 0.5], ["La", "4e", 0.25, 0.25, 0], ["Ir", "2d", 0, 0.5, 0.5], ["Ir", "4f", 0.25, 0.25, 0.5], ["O", "4i", 0.1204, 0, 0.8661], ["O", "4i", 0.1939, 0, 0.4701], ["O", "4i", 0.4082, 0, 0.1854], ["O", "8j", 0.1126, 0.2959, 0.542], ["O", "8j", 0.1365, 0.2671, 0.1882]], "relaxed_in": "r²SCAN", "starting_structure": "a guess, made by putting other elements into another crystal's structure, and relaxing or resizing it with learned potentials"}, "values": {"sites": {"Ca1": {"Vzz_1e21_V_per_m2": -6.25, "asymmetry": 0.5, "isotope": "43Ca", "quadrupole_coupling_size_MHz": 6.17, "highest_NQR_line_MHz": 1.29}, "Ca2": {"Vzz_1e21_V_per_m2": 2.76, "asymmetry": 0.07, "isotope": "43Ca", "quadrupole_coupling_size_MHz": 2.72, "highest_NQR_line_MHz": 0.583}, "Ca3": {"Vzz_1e21_V_per_m2": -7.17, "asymmetry": 0.24, "isotope": "43Ca", "quadrupole_coupling_size_MHz": 7.07, "highest_NQR_line_MHz": 1.51}, "La": {"Vzz_1e21_V_per_m2": -24.6, "asymmetry": 0.65, "isotope": "139La", "quadrupole_coupling_size_MHz": 123, "highest_NQR_line_MHz": 25.1}, "Ir1": {"Vzz_1e21_V_per_m2": 10.5, "asymmetry": 0.04, "Vzz_axis": "at 33° to its shortest bond (to O)", "isotope": "191Ir", "quadrupole_coupling_size_MHz": 207, "highest_NQR_line_MHz": 104}, "Ir2": {"Vzz_1e21_V_per_m2": -14.0, "asymmetry": 0.09, "Vzz_axis": "towards a neighbouring O", "isotope": "191Ir", "quadrupole_coupling_size_MHz": 277, "highest_NQR_line_MHz": 139}, "O1": {"Vzz_1e21_V_per_m2": -0.95, "asymmetry": 0.87, "isotope": "17O", "quadrupole_coupling_size_MHz": 0.589, "highest_NQR_line_MHz": 0.159}, "O2": {"Vzz_1e21_V_per_m2": 11.6, "asymmetry": 0.55, "isotope": "17O", "quadrupole_coupling_size_MHz": 7.17, "highest_NQR_line_MHz": 2.04}, "O3": {"Vzz_1e21_V_per_m2": 6.4, "asymmetry": 0.03, "isotope": "17O", "quadrupole_coupling_size_MHz": 3.96, "highest_NQR_line_MHz": 1.19}, "O4": {"Vzz_1e21_V_per_m2": 10.6, "asymmetry": 0.34, "isotope": "17O", "quadrupole_coupling_size_MHz": 6.59, "highest_NQR_line_MHz": 1.94}, "O5": {"Vzz_1e21_V_per_m2": 5.6, "asymmetry": 0.12, "isotope": "17O", "quadrupole_coupling_size_MHz": 3.47, "highest_NQR_line_MHz": 1.04}}}, "ground_state": {"method": "r²SCAN", "program": "dft", "energy_above_hull_meV_per_atom": 0, "magnetic_order": "antiferromagnetic"}, "notes_on_the_results": {"notes": ["By Löwdin's projections in the DFT code, Ir1's d orbitals hold 6.73 electrons, and dxy + dx²−y² − (dxz + dyz)/2 − dz² is +0.35, with z along the axis of Vzz; Ir2's d orbitals hold 6.63 electrons, and dxy + dx²−y² − (dxz + dyz)/2 − dz² is +0.21, with z along the axis of Vzz. These counts move charge from anions to cations, so they compare only between sites with like neighbours, and to about 0.03 electron. A positive imbalance makes Vzz more positive, but uneven p orbitals, which aren't counted, often outweigh it.", "The gradient at Ir1 and Ir2 is less sure than the known error says.", "At Ca1, Ca2, Ca3, La, O1, O2, O3, O4 and O5, a coarser mesh of k-points may change the gradient by up to a quarter, or by 0.04 × 10²¹ V/m² where it is small.", "Where the asymmetry is near 1, Vzz's sign and axis say little.", "The remaining notes are on the crystal's structure and ground state.", "Spin–orbit coupling takes the ground state's density of states at the Fermi level from 0.07 to 0.17 per eV per atom."]}, "run_times": {"this_property": ["r²SCAN single point with electric field gradients (44 atoms, 192 k-points, spin-polarised): 4.5 min on 16 vCPUs (Intel Xeon).", "r²SCAN single point with electric field gradients on a coarser k-mesh as a check (44 atoms, 98 k-points, spin-polarised): 92 s on 16 vCPUs (Intel Xeon).", "r²SCAN single point (44 atoms, 160 k-points, spin-polarised): 3.9 min on 16 vCPUs (AMD EPYC).", "Together these used 2.7 vCPU-hours."]}}